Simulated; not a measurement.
{"formula": "BaYAgSe3", "space_group": "Cmcm", "property": "shifts of the vibrations at Γ with pressure", "method": {"name": "harmonic modes at Γ, from force constants by displacements in r²SCAN+rVV10, in cells with 2% less and more volume, with the shape and atoms relaxed", "program": "The DFT code, with our own scripts for the modes and their slopes", "known_error": "In our tests on 14 insulators without moments, half of 62 measured slopes, all under 10 cm⁻¹ per GPa, were met within 0.4, and nine in ten within 1.1."}, "notes": ["A Grüneisen parameter is −d ln ν/d ln V, and a slope is that times the frequency over the bulk modulus, both at zero pressure and 0 K.", "Under 50 cm⁻¹ neither a Grüneisen parameter nor a slope counts as a value, since a small error in the forces can change them much.", "In our tests, two codes' Grüneisen parameters differed by up to 0.15 for lines above 170 cm⁻¹, and mostly by up to 0.4 for those from 90 to 150, and none under 90 was compared. For a line near 90 cm⁻¹ that pressure softens fast, they were −5.9 and −4.4.", "Polar modes are taken at their transverse frequencies.", "The remaining notes are on the crystal's structure and ground state.", "r²SCAN+rVV10 puts Cu's and Ag's filled d levels too high, so such a compound's gap is typically 0.6 to 1.1 eV too narrow, and can close."], "values": {"highest_mode_slope_cm-1_per_GPa": 4.3, "highest_mode_gruneisen_parameter": 1.1, "least_gruneisen_parameter_of_modes_from_50_cm-1": 0.79, "modes": [{"frequency_cm-1": 48, "symmetry": "B1g", "allowed_in": "Raman", "gruneisen_parameter": null, "slope_cm-1_per_GPa": null, "kinetic_energy_and_motion": "Ag 53%, Ba 27%, Se 20%"}, {"frequency_cm-1": 49, "symmetry": "B1u", "allowed_in": "infrared", "gruneisen_parameter": null, "slope_cm-1_per_GPa": null, "kinetic_energy_and_motion": "Ba 37%, Se 34%, Y 20%"}, {"frequency_cm-1": 54, "symmetry": "Ag", "allowed_in": "Raman", "gruneisen_parameter": 2.3, "slope_cm-1_per_GPa": 2.4, "kinetic_energy_and_motion": "Ag 47%, Ba 27%, Se 26%"}, {"frequency_cm-1": 60, "symmetry": "Au", "allowed_in": "neither Raman nor infrared", "gruneisen_parameter": 1.4, "slope_cm-1_per_GPa": 1.7, "kinetic_energy_and_motion": "Se 60%, Y 40%"}, {"frequency_cm-1": 62, "symmetry": "B3u", "allowed_in": "infrared", "gruneisen_parameter": 1.6, "slope_cm-1_per_GPa": 2.0, "kinetic_energy_and_motion": "Ag 52%, Se 35%"}, {"frequency_cm-1": 70, "symmetry": "B3g", "allowed_in": "Raman", "gruneisen_parameter": 2.0, "slope_cm-1_per_GPa": 2.8, "kinetic_energy_and_motion": "Ag 54%, Se 31%"}, {"frequency_cm-1": 72, "symmetry": "B3g", "allowed_in": "Raman", "gruneisen_parameter": 2.0, "slope_cm-1_per_GPa": 2.8, "kinetic_energy_and_motion": "Ba 78%, Ag 16%"}, {"frequency_cm-1": 77, "symmetry": "B1g", "allowed_in": "Raman", "gruneisen_parameter": 2.1, "slope_cm-1_per_GPa": 3.1, "kinetic_energy_and_motion": "Ba 62%, Ag 27%"}, {"frequency_cm-1": 81, "symmetry": "B1u", "allowed_in": "infrared", "gruneisen_parameter": 1.8, "slope_cm-1_per_GPa": 2.9, "kinetic_energy_and_motion": "Se 49%, Ba 21%, Y 18%"}, {"frequency_cm-1": 82, "symmetry": "B2u", "allowed_in": "infrared", "gruneisen_parameter": 1.6, "slope_cm-1_per_GPa": 2.6, "kinetic_energy_and_motion": "Ag 50%, Se 34%"}, {"frequency_cm-1": 84, "symmetry": "B3u", "allowed_in": "infrared", "gruneisen_parameter": 2.5, "slope_cm-1_per_GPa": 4.1, "kinetic_energy_and_motion": "Ba 71%, Y 15%"}, {"frequency_cm-1": 88, "symmetry": "B1u", "allowed_in": "infrared", "gruneisen_parameter": 1.8, "slope_cm-1_per_GPa": 3.1, "kinetic_energy_and_motion": "Se 32%, Ag 29%, Y 21%"}, {"frequency_cm-1": 93, "symmetry": "Ag", "allowed_in": "Raman", "gruneisen_parameter": 1.8, "slope_cm-1_per_GPa": 3.2, "kinetic_energy_and_motion": "Ba 67%, Ag 22%"}, {"frequency_cm-1": 102, "symmetry": "B2u", "allowed_in": "infrared", "gruneisen_parameter": 2.1, "slope_cm-1_per_GPa": 4.3, "kinetic_energy_and_motion": "Ba 68%, Se 27%"}, {"frequency_cm-1": 115, "symmetry": "B2g", "allowed_in": "Raman", "gruneisen_parameter": 1.6, "slope_cm-1_per_GPa": 3.6, "kinetic_energy_and_motion": "Se 100%"}, {"frequency_cm-1": 119, "symmetry": "B1g", "allowed_in": "Raman", "gruneisen_parameter": 1.8, "slope_cm-1_per_GPa": 4.3, "kinetic_energy_and_motion": "Se 90%"}, {"frequency_cm-1": 126, "symmetry": "Au", "allowed_in": "neither Raman nor infrared", "gruneisen_parameter": 1.9, "slope_cm-1_per_GPa": 4.6, "kinetic_energy_and_motion": "Y 60%, Se 40%"}, {"frequency_cm-1": 130, "symmetry": "B3g", "allowed_in": "Raman", "gruneisen_parameter": 1.5, "slope_cm-1_per_GPa": 3.9, "kinetic_energy_and_motion": "Se 93%"}, {"frequency_cm-1": 130, "symmetry": "B3u", "allowed_in": "infrared", "gruneisen_parameter": 1.9, "slope_cm-1_per_GPa": 4.8, "kinetic_energy_and_motion": "Y 56%, Se 41%"}, {"frequency_cm-1": 138, "symmetry": "B2u", "allowed_in": "infrared", "gruneisen_parameter": 1.5, "slope_cm-1_per_GPa": 4.2, "kinetic_energy_and_motion": "Y 51%, Se 33%"}, {"frequency_cm-1": 145, "symmetry": "Ag", "allowed_in": "Raman", "gruneisen_parameter": 1.1, "slope_cm-1_per_GPa": 3.3, "kinetic_energy_and_motion": "Se 97%"}, {"frequency_cm-1": 150, "symmetry": "B1u", "allowed_in": "infrared", "gruneisen_parameter": 1.4, "slope_cm-1_per_GPa": 4.3, "kinetic_energy_and_motion": "Y 54%, Se 38%"}, {"frequency_cm-1": 160, "symmetry": "Ag", "allowed_in": "Raman", "gruneisen_parameter": 1.4, "slope_cm-1_per_GPa": 4.5, "kinetic_energy_and_motion": "Se 72%, Ag 27%; stretches Ag–Se"}, {"frequency_cm-1": 165, "symmetry": "B2u", "allowed_in": "infrared", "gruneisen_parameter": 1.2, "slope_cm-1_per_GPa": 3.9, "kinetic_energy_and_motion": "Se 95%"}, {"frequency_cm-1": 165, "symmetry": "B1u", "allowed_in": "infrared", "gruneisen_parameter": 2.1, "slope_cm-1_per_GPa": 6.9, "kinetic_energy_and_motion": "Y 50%, Se 49%"}, {"frequency_cm-1": 167, "symmetry": "B3g", "allowed_in": "Raman", "gruneisen_parameter": 1.2, "slope_cm-1_per_GPa": 4.1, "kinetic_energy_and_motion": "Se 96%"}, {"frequency_cm-1": 172, "symmetry": "B1g", "allowed_in": "Raman", "gruneisen_parameter": 1.36, "slope_cm-1_per_GPa": 4.7, "kinetic_energy_and_motion": "Se 79%, Ag 19%; stretches Ag–Se"}, {"frequency_cm-1": 173, "symmetry": "B3u", "allowed_in": "infrared", "gruneisen_parameter": 1.35, "slope_cm-1_per_GPa": 4.6, "kinetic_energy_and_motion": "Se 79%, Ag 19%; stretches Ag–Se"}, {"frequency_cm-1": 180, "symmetry": "Ag", "allowed_in": "Raman", "gruneisen_parameter": 1.01, "slope_cm-1_per_GPa": 3.6, "kinetic_energy_and_motion": "Se 95%; stretches Ag–Se"}, {"frequency_cm-1": 181, "symmetry": "B3g", "allowed_in": "Raman", "gruneisen_parameter": 1.05, "slope_cm-1_per_GPa": 3.8, "kinetic_energy_and_motion": "Se 74%, Ag 26%; stretches Ag–Se"}, {"frequency_cm-1": 183, "symmetry": "B2u", "allowed_in": "infrared", "gruneisen_parameter": 0.79, "slope_cm-1_per_GPa": 2.9, "kinetic_energy_and_motion": "Y 70%, Se 26%"}, {"frequency_cm-1": 185, "symmetry": "B1u", "allowed_in": "infrared", "gruneisen_parameter": 1.05, "slope_cm-1_per_GPa": 3.8, "kinetic_energy_and_motion": "Se 56%, Y 22%, Ag 21%; stretches Ag–Se"}, {"frequency_cm-1": 196, "symmetry": "B2u", "allowed_in": "infrared", "gruneisen_parameter": 1.1, "slope_cm-1_per_GPa": 4.3, "kinetic_energy_and_motion": "Se 44%, Y 44%; stretches Ag–Se"}], "bulk_modulus_GPa": 50, "percent_change_of_axes_for_1_percent_of_volume": {"a": 0.27, "b": 0.42, "c": 0.32}}, "structure": {"cell": {"a": 4.253, "b": 14.098, "c": 10.678}, "sites": [["Ag", "4c", 0, 0.4682, 0.25], ["Ba", "4c", 0, 0.7503, 0.25], ["Y", "4a", 0, 0, 0], ["Se", "4c", 0, 0.0787, 0.25], ["Se", "8f", 0, 0.3629, 0.0494]], "relaxed_in": "r²SCAN+rVV10", "starting_structure": "a measured one from the Crystallography Open Database"}, "ground_state": {"method": "r²SCAN+rVV10", "program": "dft", "energy_above_hull_meV_per_atom": 0, "magnetic_order": "none"}, "notes_on_the_results": {"notes": ["A separate calculation of its harmonic spectrum, by frozen waves, found no imaginary mode at its own wavevectors."]}, "run_times": {"this_property": ["r²SCAN+rVV10 relaxation in a fixed cell, 6 runs (12 atoms, 144 k-points): from 12 s (2 steps) to 21 s (3 steps) on 16 vCPUs (AMD EPYC), summing to 1.8 min.", "r²SCAN+rVV10 finite-difference Γ-point phonons with their ground state, 3 runs (12 atoms, 81 k-points): 89 s to 1.7 min each on 16 vCPUs (AMD EPYC), summing to 4.8 min.", "Together these used 1.8 vCPU-hours."]}}